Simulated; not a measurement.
{"formula": "Ba2IrAuN", "space_group": "P4/mmm", "property": "optical response and colour of a metal", "method": {"name": "r²SCAN+rVV10", "program": "dft", "known_error": "In our tests on 21 metals, its reflectance near 633 nm missed the measured one by 4 percentage points in the median, but by 19 to 28 in copper, TiN and AuAl₂, and in an earlier test by 38 in VN."}, "notes": ["The spectrum is that of independent particles, without local fields or spin–orbit coupling. The free electrons' damping isn't calculated, but taken as 0.1 eV. The transitions between bands are smeared by 0.1 eV, and their lifetimes, which would smooth peaks and dips, are left out.", "r²SCAN+rVV10 puts the filled d bands of Au too high, so any transitions from them begin too low, in a true metal by some tenths of an eV.", "The lowest plasmon is taken as the first energy at which ε₁ rises through zero with an ε₂ under 2, or under 5 if that zero is sharp. The strongest peak of energy loss can lie far higher. Over 8 eV ε₁ often grazes zero, so the plasmon can be many eV wide, and another zero could have counted. Its energy hasn't been tested against measurement."], "structure": {"cell": {"a": 5.722, "c": 3.76}, "sites": [["Ba", "2e", 0, 0.5, 0.5], ["Ir", "1a", 0, 0, 0], ["Au", "1c", 0.5, 0.5, 0], ["N", "1b", 0, 0, 0.5]], "relaxed_in": "r²SCAN+rVV10", "starting_structure": "a calculated one from the Open Quantum Materials Database"}, "values": {"unscreened_plasma_energy_of_free_electrons_eV": 4.54, "least_unscreened_plasma_energy_over_polarisations_eV": 3.59, "polarisation_of_plasmon_and_onset": "along c", "lowest_plasmon_eV": 10.92, "interband_onset_eV": 0.65, "reflectance_percent": {"450 nm": 37, "550 nm": 43, "633 nm": 42, "650 nm": 41}, "permittivity_at_633_nm": {"ε1": 0.8, "ε2": 7.7}, "dip_in_reflectance": {"wavelength_nm": 710, "reflectance_percent": 37}, "interband_ε2": {"0.5 eV": 2.9, "0.75 eV": 4.3, "1 eV": 14, "1.25 eV": 12, "1.5 eV": 12, "2 eV": 7.7, "3 eV": 6.2, "5 eV": 6.1}, "colour_CIELAB": {"L*": 72, "a*": -3, "b*": 7, "C*": 7}, "sunlight_absorbed_by_an_opaque_piece_percent": 54, "daylight_through_a_10_nm_film_percent": 41, "width_of_hyperbolic_range_eV": 0.17, "absorption_of_a_small_sphere_in_water_um2_per_um3": {"400 to 700 nm": 22, "700 to 1350 nm": 11}, "mean_interband_ε2_from_800_to_2500_nm": 9.3}, "ground_state": {"method": "r²SCAN+rVV10", "program": "dft", "energy_above_hull_meV_per_atom": 0, "magnetic_order": "none"}, "notes_on_the_results": {"notes": ["A reflectance is a flat surface's at normal incidence, and the colour is that of its mirror reflection in daylight. They and ε are means over polarisations. The film is free-standing, and the sunlight is AM1.5G. The sphere is far smaller than the wavelength, and a value for a range is a mean over photon energy. The dip is the lowest clear local minimum from 390 to 750 nm, and its place is only rough.", "The crystal is so anisotropic that the film is calculated from the whole tensor of ε, and not from its mean. The film's value is the daylight that passes through flat grains which are much wider than the wavelength, averaged over all their orientations, for unpolarised light that falls face on. A single crystal 10 nm thick would pass 39 to 47%, depending on its orientation. A film whose grains are far smaller than its thickness would pass 42%, by Bruggeman's effective medium. We haven't tested either model of the grains against a measured film, and grains of a size between them can give a value outside both.", "The free electrons' plasma energy is 4.54 eV (3.6 across c and 6.0 along c). The plasmon is given for light polarised along c, where the crystal conducts best. That polarisation's ε₁ first rises through zero at 4.07 eV, but with an ε₂ of 4.4 that is too damped to count as a plasmon. With such a loss a zero counts only if its width is under a fifth of its energy, and this one's width is 3.95 eV. The lowest zero that is sharp, or has little loss, is the plasmon at 10.92 eV.", "Up to 8 eV, the mean ε₂ of the transitions between bands has local peaks of 14 at 1.1 eV, 7.5 at 3.3 eV, 6.4 at 4.8 eV and 4.0 at 7.3 eV. For light polarised along c, the ε₂ of the transitions between bands first reaches 1 at 0.65 eV. A clear window, in which it stays under 1 just above the plasmon, is looked for only where the plasmon lies under 5 eV.", "At 633 nm, by axis, ε is 7.1 + 5.7i across c and −12 + 12i along c. Depending on the polarisation, it reflects 28% across c and 70% along c, a contrast of 42 points.", "Between 0.5 and 5 eV, a small sphere of it in water absorbs with its most prominent peak at 3.96 eV, where its cross-section for each volume is 51 μm² per μm³ and ε is −0.17 + 4.7i for the polarisation that absorbs most. The sphere's plasmon needs ε₁ near −3.5 and a small ε₂.", "From 1.86 eV to 2.03 eV the crystal is hyperbolic: ε₁ is negative for one polarisation and positive for another, and in both larger in size than ε₂. The loss matters least at 1.92 eV, where ε is 6.8 + 5.0i across c and −13 + 12i along c. Its lower end is set by the negative ε₁, and just beyond it ε is −14 + 15i along c. Its upper end is set by the positive ε₁, and just beyond it ε is 7.1 + 7.2i across c."]}, "run_times": {"this_property": ["r²SCAN+rVV10 single point with independent-particle optics (5 atoms, 504 k-points, 50 empty bands, k·p interpolation between the k-points): 14 min on 4 vCPUs (AMD EPYC)."]}}